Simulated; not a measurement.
{"formula": "La3YBi2", "space_group": "P-4m2", "property": "a calculation that gave no result", "of": {"calculation": "the spins' linear response", "settings": {"transition": "Curie", "functional": "r2SCAN"}}, "method": {"name": "the spins' linear response, for the crystal as relaxed in r²SCAN+rVV10", "program": "dft"}, "caution": "The crystal's structure or ground state is in some doubt; see the notes after the results.", "structure": {"cell": {"a": 4.69, "c": 9.154}, "sites": [["La", "1a", 0, 0, 0], ["La", "2g", 0, 0.5, 0.357], ["Y", "1b", 0.5, 0.5, 0], ["Bi", "2g", 0, 0.5, 0.7293]], "relaxed_in": "r²SCAN+rVV10", "starting_structure": "a calculated one from the Alexandria database"}, "ground_state": {"method": "r²SCAN+rVV10", "program": "dft", "energy_above_hull_meV_per_atom": 44, "magnetic_order": "ferrimagnetic", "kind_of_order_is_decided_in_this_method": false}, "notes_on_the_results": {"notes": ["The calculation in r²SCAN gave no ordering temperature. The response couldn't be completed, as happens where a moment dies on the finer mesh or the state is unstable, so there are no values.", "The remaining notes are on the crystal's structure and ground state.", "The magnetic order is undecided, since the lowest states are too close to rank with confidence. DFT often gives a metal weak moments that the real one lacks, so this one's may not be real."]}, "run_times": {"this_calculation": ["r²SCAN single point (6 atoms, 64 k-points, spin-polarised, light settings): 13 s on 4 vCPUs (AMD EPYC).", "r²SCAN single point with exchange couplings, stopped by an error (6 atoms, 432 k-points, spin-polarised): 93 s on 16 vCPUs (AMD EPYC).", "Together these used 26 vCPU-minutes."]}}